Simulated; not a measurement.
{"formula": "Sc3InN", "space_group": "Pm-3m", "property": "vacancy", "of": {"defect": "N vacancy", "charge": 0}, "method": {"name": "r²SCAN supercell, relaxed in a fixed cell", "program": "dft", "known_error": "In 25 pure metals the vacancy's energy was 0.3 eV from the measured one on average and up to 1.1 eV off; no alloy or metallic compound was checked, and of magnetic compounds only two oxides, whose O vacancies were 0.3 and 0.9 eV too high."}, "notes": ["It is in a supercell of 50 atoms that repeats every 10.0 Å.", "In the compound the chemical potential of N is at most its element's, and wherever it is lower, the vacancy costs less by as much."], "caution": "Some of these results are doubtful; see the notes after them.", "structure": {"cell": {"a": 4.455}, "sites": [["Sc", "3c", 0, 0.5, 0.5], ["In", "1a", 0, 0, 0], ["N", "1b", 0.5, 0.5, 0.5]], "relaxed_in": "r²SCAN", "starting_structure": "a measured one from the Crystallography Open Database"}, "values": {"formation_energy_with_its_atom_put_in_its_element_eV": 5.3, "the_same_with_no_atom_moved_eV": 5.36, "element_as": "N₂ molecules", "change_of_net_moment_muB": null}, "ground_state": {"method": "r²SCAN", "program": "dft", "energy_above_hull_meV_per_atom": 0, "magnetic_order": "none"}, "notes_on_the_results": {"notes": ["Relaxing moves the nearest atoms: 6 Sc by 0.05 Å outwards on average.", "A learned potential (PET-OMat) gave DFT its first guess, and found no other low minimum by pushing the atoms around this vacancy.", "It came out with a moment of 2.0 μB, which isn't settled, since r²SCAN gives false moments to some non-magnetic metals."]}, "run_times": {"this_property": ["The learned potential PET-OMat, relaxations of a supercell with a vacancy (49 atoms, 1 defect position): 42 s on 16 vCPUs (AMD EPYC).", "r²SCAN relaxation in a fixed cell, 3 runs (3×3×3 k-mesh, 4 steps): from 2.0 min (50 atoms) to 5.3 min (49 atoms, spin-polarised) on 16 vCPUs (AMD EPYC), summing to 9.9 min.", "r²SCAN single point, 3 runs (49 atoms, 3×3×3 k-mesh, spin-polarised): 1.7 to 2.0 min each on 16 vCPUs (AMD EPYC), summing to 5.7 min.", "r²SCAN single point, 2 runs (5 atoms): 8 s (270 k-points) and 40 s (1,800 k-points) on 4 vCPUs (AMD EPYC).", "r²SCAN single point (49 atoms, 180 k-points, spin-polarised): 11 min on 32 vCPUs (AMD EPYC).", "Together these used 10 vCPU-hours.", "Its runs, timed or not, include those on the perfect crystal, but not any shared ones behind its element's energy."]}}